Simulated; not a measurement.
{"series": "AlN with 4 X on cation sites and 4 Hf on cation sites, in a cell of 48 formula units, as a film at -3% strain", "what_changes": "the element X", "about": "These values are gathered from the members' own records, and the series may have further members that aren't given here. A pair of members is compared in the methods that have both. The methods disagree on it if two put it in opposite orders, each by more than any stated margin, and it's otherwise too close to tell if one is within that margin. Signs are counted likewise. A percentage is null where the mean size is within the margin. Agreement between methods doesn't show that they're right.", "quantities": [{"quantity": "the wurtzite phase's gap, in eV", "methods_and_checks": ["DFT, from structures that the learned potential PET-MAD proposed. Each semilocal functional has its own relaxations, and any other method is a single point on those of r²SCAN+rVV10. A film is a bulk cell, strained from its own composition's stress-free wurtzite phase. The gap counts a defect's level. The nearest checks against measurements follow. The HSE06 gap, against AlScN, AlBN, AlYN and ZnMgO films: 12% off on 13 values (mark 10%); the changes are 39% off; 7 of 8 go the right way. This missed our marks."], "members": [{"member": "Mg", "r²SCAN+rVV10": 3.16, "r²SCAN": 3.19, "PBEsol": 2.71, "LDA": 2.71, "HSE06": 3.95}, {"member": "Ca", "r²SCAN+rVV10": 2.81, "r²SCAN": 2.83, "PBEsol": 2.39, "LDA": 2.38, "HSE06": 3.62}, {"member": "Zn", "r²SCAN+rVV10": 2.84, "r²SCAN": 2.87, "PBEsol": 2.43, "LDA": 2.42, "HSE06": 3.67}], "agreement": {"margin": 0.03, "all methods": {"on_each_member's_sign": {"agree": 3, "disagree": 0}, "on_each_pair's_order": {"agree": 2, "disagree": 0, "too_close_to_tell": 1}}, "r²SCAN against r²SCAN+rVV10": {"on_each_member's_sign": {"agree": 3, "disagree": 0}, "on_each_pair's_order": {"agree": 2, "disagree": 0, "too_close_to_tell": 1}, "mean_difference": 0.0267, "mean_absolute_difference_as_percent_of_the_mean_size": 0.9, "mean_absolute_difference_in_changes_between_members_as_percent_of_their_mean_size": 2.9}, "PBEsol against r²SCAN+rVV10": {"on_each_member's_sign": {"agree": 3, "disagree": 0}, "on_each_pair's_order": {"agree": 2, "disagree": 0, "too_close_to_tell": 1}, "mean_difference": -0.427, "mean_absolute_difference_as_percent_of_the_mean_size": 14.5, "mean_absolute_difference_in_changes_between_members_as_percent_of_their_mean_size": 11.4}, "LDA against r²SCAN+rVV10": {"on_each_member's_sign": {"agree": 3, "disagree": 0}, "on_each_pair's_order": {"agree": 2, "disagree": 0, "too_close_to_tell": 1}, "mean_difference": -0.433, "mean_absolute_difference_as_percent_of_the_mean_size": 14.8, "mean_absolute_difference_in_changes_between_members_as_percent_of_their_mean_size": 8.6}, "HSE06 against r²SCAN+rVV10": {"on_each_member's_sign": {"agree": 3, "disagree": 0}, "on_each_pair's_order": {"agree": 2, "disagree": 0, "too_close_to_tell": 1}, "mean_difference": 0.81, "mean_absolute_difference_as_percent_of_the_mean_size": 27.6, "mean_absolute_difference_in_changes_between_members_as_percent_of_their_mean_size": 11.4}}}, {"quantity": "the barrier to uniform reversal by the layered hexagonal structure, in meV per formula unit", "methods_and_checks": ["DFT, from structures that the learned potential PET-MAD proposed. Each semilocal functional has its own relaxations, and any other method is a single point on those of r²SCAN+rVV10. A film is a bulk cell, strained from its own composition's stress-free wurtzite phase. A barrier is its top over the starting state, so it leaves out the larger climb from any lower structure on the way. Barriers have no measured values. The nearest checks against measurements follow, for r²SCAN+rVV10. The steepest slope of a uniform reversal's energy against its polarisation, in stress-free cells, against alloy films' coercive fields: 4.0 times as large on 9 values (mark 50%). This missed our marks. In clamped AlScN it's 6 times. Films switch by nuclei and moving walls. That slope's relative changes, against those of coercive fields: the changes are 39% off; 12 of 14 go the right way. This met our marks."], "members": [{"member": "Mg", "r²SCAN+rVV10": 562.4, "r²SCAN": 561.9, "PBEsol": 525.3, "LDA": 539.7, "HSE06": 557.1}, {"member": "Ca", "r²SCAN+rVV10": 591.5, "r²SCAN": 586.4, "PBEsol": 552.1, "LDA": 566.4, "HSE06": 584.9}, {"member": "Zn", "r²SCAN+rVV10": 591.0, "r²SCAN": 587.9, "PBEsol": 553.2, "LDA": 572.2, "HSE06": 587.0}], "agreement": {"margin": 2.0, "all methods": {"on_each_member's_sign": {"agree": 3, "disagree": 0}, "on_each_pair's_order": {"agree": 2, "disagree": 0, "too_close_to_tell": 1}}, "r²SCAN against r²SCAN+rVV10": {"on_each_member's_sign": {"agree": 3, "disagree": 0}, "on_each_pair's_order": {"agree": 2, "disagree": 0, "too_close_to_tell": 1}, "mean_difference": -2.9, "mean_absolute_difference_as_percent_of_the_mean_size": 0.5, "mean_absolute_difference_in_changes_between_members_as_percent_of_their_mean_size": 15.8}, "PBEsol against r²SCAN+rVV10": {"on_each_member's_sign": {"agree": 3, "disagree": 0}, "on_each_pair's_order": {"agree": 2, "disagree": 0, "too_close_to_tell": 1}, "mean_difference": -38.1, "mean_absolute_difference_as_percent_of_the_mean_size": 6.6, "mean_absolute_difference_in_changes_between_members_as_percent_of_their_mean_size": 7.9}, "LDA against r²SCAN+rVV10": {"on_each_member's_sign": {"agree": 3, "disagree": 0}, "on_each_pair's_order": {"agree": 2, "disagree": 0, "too_close_to_tell": 1}, "mean_difference": -22.2, "mean_absolute_difference_as_percent_of_the_mean_size": 3.8, "mean_absolute_difference_in_changes_between_members_as_percent_of_their_mean_size": 21.6}, "HSE06 against r²SCAN+rVV10": {"on_each_member's_sign": {"agree": 3, "disagree": 0}, "on_each_pair's_order": {"agree": 2, "disagree": 0, "too_close_to_tell": 1}, "mean_difference": -5.3, "mean_absolute_difference_as_percent_of_the_mean_size": 0.9, "mean_absolute_difference_in_changes_between_members_as_percent_of_their_mean_size": 8.9}}}, {"quantity": "the barrier on the lowest free path found, in meV per formula unit", "methods_and_checks": ["DFT, from structures that the learned potential PET-MAD proposed. Each semilocal functional has its own relaxations, and any other method is a single point on those of r²SCAN+rVV10. A film is a bulk cell, strained from its own composition's stress-free wurtzite phase. A barrier is its top over the starting state, so it leaves out the larger climb from any lower structure on the way. On a free path the rows of atoms needn't reverse in step, so its barrier depends on the cell's size. The main method is r²SCAN+rVV10. The other methods have only the saddle that is highest in the main one. Barriers have no measured values. The nearest checks against measurements follow, for r²SCAN+rVV10. The steepest slope of a uniform reversal's energy against its polarisation, in stress-free cells, against alloy films' coercive fields: 4.0 times as large on 9 values (mark 50%). This missed our marks. In clamped AlScN it's 6 times. Films switch by nuclei and moving walls. That slope's relative changes, against those of coercive fields: the changes are 39% off; 12 of 14 go the right way. This met our marks."]}, {"quantity": "the polarisation that reverses by the layered hexagonal structure, in μC/cm²", "methods_and_checks": ["DFT, from structures that the learned potential PET-MAD proposed. Each semilocal functional has its own relaxations, and any other method is a single point on those of r²SCAN+rVV10. A film is a bulk cell, strained from its own composition's stress-free wurtzite phase. The nearest checks against measurements follow, for r²SCAN+rVV10. The polarisation, against the remanent one of AlScN, AlBN, AlYN, AlGdN, GaScN and ZnMgO films: 7% off on 15 values (mark 10%); the changes are 37% off; 6 of 6 go the right way. This met our marks."], "members": [{"member": "Mg", "r²SCAN+rVV10": 140.8, "r²SCAN": 140.4, "PBEsol": 140.1, "LDA": 142.4}, {"member": "Ca", "r²SCAN+rVV10": 138.7, "r²SCAN": 138.2, "PBEsol": 138.0, "LDA": 140.2}, {"member": "Zn", "r²SCAN+rVV10": 142.1, "r²SCAN": 141.6, "PBEsol": 141.4, "LDA": 143.9}], "agreement": {"margin": 0.3, "all methods": {"on_each_member's_sign": {"agree": 3, "disagree": 0}, "on_each_pair's_order": {"agree": 3, "disagree": 0}}, "r²SCAN against r²SCAN+rVV10": {"on_each_member's_sign": {"agree": 3, "disagree": 0}, "on_each_pair's_order": {"agree": 3, "disagree": 0}, "mean_difference": -0.467, "mean_absolute_difference_as_percent_of_the_mean_size": 0.3, "mean_absolute_difference_in_changes_between_members_as_percent_of_their_mean_size": 2.9}, "PBEsol against r²SCAN+rVV10": {"on_each_member's_sign": {"agree": 3, "disagree": 0}, "on_each_pair's_order": {"agree": 3, "disagree": 0}, "mean_difference": -0.7, "mean_absolute_difference_as_percent_of_the_mean_size": 0.5, "mean_absolute_difference_in_changes_between_members_as_percent_of_their_mean_size": 0.0}, "LDA against r²SCAN+rVV10": {"on_each_member's_sign": {"agree": 3, "disagree": 0}, "on_each_pair's_order": {"agree": 3, "disagree": 0}, "mean_difference": 1.63, "mean_absolute_difference_as_percent_of_the_mean_size": 1.2, "mean_absolute_difference_in_changes_between_members_as_percent_of_their_mean_size": 8.8}}}]}